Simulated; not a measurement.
{"formula": "Cs4NaHg3F12", "space_group": "Im-3m", "property": "orbital make-up of the electronic states", "method": {"name": "r²SCAN, with Löwdin's projections of the states", "program": "our DFT code", "known_error": "In our tests on 61 crystals, our DFT code and VASP agreed within 0.05 eV on a centre and 1 point on a share nine times in ten, but another choice of orbitals often changes a share by 10 to 60% of itself, and typically moves a centre by 0.1 eV, or by 0.3 for an early metal's d and 0.7 for a metal's p."}, "notes": ["Our DFT code projects the states on free atoms' orbitals, made orthogonal by Löwdin's method, and our own script averages over energy, so counts and shares are approximate.", "A shell's centre is the mean energy of the middle 80% of its filled states, over all its element's atoms, and its marks are the means around their 10% and 90% points. Its count includes its share of the bonds, so a formally empty shell has one too.", "What a shell has below the lowest energy that is counted, as in the 2s bands of N, O and F, is left out, so its count can be short.", "Energies are from the Fermi level, and states are counted down to −12 eV, or −17 for Cs 5p and Hg 5d. A shell may have gaps between its marks, so its centre is a mean and needn't be a level. Weight in a distant band can pull a mark far out, and the centre too.", "Densities of states are of both spins, and are converged to about 5%, except beside narrow peaks and in dips. Those at the Fermi level are averaged over about 0.1 eV, so beside a steep edge they take in its tail.", "The empty d shell of Cs isn't projected on, though those of Ca, Sr and Ba are. So the other atoms' figures take in part of that weight, and can read up to about a fifth higher than they would beside one of those three.", "The rest of the states lies in shells that aren't named, such as most elements' outer s, or in no orbital, as between the atoms. Most metals' empty p shells aren't projected on, so their neighbours' counts and shares take in part of that weight.", "These states are calculated without spin–orbit coupling, which would split Cs 5p and Hg 5d.", "The remaining notes are on the crystal's structure and ground state.", "Without a U, r²SCAN can turn an insulating oxide or halide with moments into a metal.", "r²SCAN can give a metal moments that are too large, or that the real one lacks, and can choose the wrong order."], "caution": "The crystal's structure or ground state is in some doubt; see the notes after the results.", "values": {"filled_shells": {"Cs 5p": {"electrons_per_atom": 6.0, "centre_eV": -5.8, "lower_mark_eV": -6.2, "upper_mark_eV": -4.5}, "Hg 5d": {"electrons_per_atom": 9.8, "centre_eV": -4.59, "lower_mark_eV": -6.0, "upper_mark_eV": -1.5}, "F 2p": {"electrons_per_atom": 5.7, "centre_eV": -2.44, "lower_mark_eV": -5.1, "upper_mark_eV": -1.4}}, "states_at_the_fermi_level_per_eV_per_atom": 0.27, "mean_states_per_eV_per_atom_in_ranges_from_the_fermi_level": {"−1.5 to 0 eV": 0.24, "−0.3 to 0 eV": 0.36, "0 to 0.3 eV": 0.17, "0 to 1.5 eV": 0.033}, "shares_at_the_fermi_level_percent": {"F 2p": 65, "Hg 5d": 34, "the rest": 1}, "states_at_the_fermi_level_per_eV_per_atom_of_its_element": {"Hg 5d": 0.61, "F 2p": 0.29}}, "structure": {"cell": {"a": 9.09}, "sites": [["Cs", "8c", 0.25, 0.25, 0.25], ["Na", "2a", 0, 0, 0], ["Hg", "6b", 0, 0.5, 0.5], ["F", "12d", 0.25, 0, 0.5], ["F", "12e", 0.2595, 0, 0]], "relaxed_in": "r²SCAN", "starting_structure": "a calculated one from the Alexandria database"}, "ground_state": {"method": "r²SCAN", "program": "our DFT code", "energy_above_hull_meV_per_atom": 0, "magnetic_order": "ferromagnetic"}, "notes_on_the_results": {"notes": ["Within 1.5 eV of the Fermi level the density of states, per eV and atom and averaged over about 0.1 eV, is highest (0.90) at the lower end of that range. Within 1.5 eV of the Fermi level it is lowest (0.000) at the upper end of that range.", "The remaining notes are on the crystal's structure and ground state.", "The ground state's Fermi level lies about 0.2 eV below a gap of about 2.5 eV, with 1 hole between them for every 20 atoms. A functional without exact exchange, or a high symmetry, can spread out a carrier that the real crystal traps."]}, "run_times": {"this_property": ["Our DFT code, r²SCAN single point with density of states (20 atoms, 6×6×6 k-mesh, 10×10×10 k-mesh for the density of states, spin-polarised): 80 s on 16 vCPUs (Intel Xeon)."]}}